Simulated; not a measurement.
{"formula": "SrCu2O2", "space_group": "I4_1/amd", "property": "electronic permittivity and Born charges", "method": {"name": "HSE06 perturbation theory, with the ions held, on the structure from r²SCAN", "program": "dft", "known_error": "In our tests of HSE06 on 19 crystals without moments, the electronic permittivity was typically 2% from the measured one, and at worst 35% too low."}, "notes": ["The indices and the reflectance, at normal incidence, hold well below the gap and above the vibrations, and the polarisability is by Clausius and Mossotti's relation. A single permittivity is a mean over directions, and the single index and the reflectance follow from the mean electronic permittivity. The principal indices are listed lowest first, and the birefringence is their spread.", "Tensors have x along a and y in the plane of a and b, and a Born tensor is that of the atom at its site's listed position, with a row for each direction of the field.", "The structure's stability wasn't tested in HSE06.", "The remaining notes are on the crystal's structure and ground state.", "r²SCAN binds monovalent Cu in oxides too weakly against divalent Cu and the metal, by about 0.1 eV for each Cu atom in our test against measurement. So it makes Cu₂O unstable against CuO and Cu, though the real one is stable.", "r²SCAN puts Cu's and Ag's filled d levels too high, so such a compound's gap is typically 0.8 to 1.5 eV too narrow, and can close."], "structure": {"origin_choice": 2, "cell": {"a": 5.458, "c": 9.796}, "sites": [["Sr", "4a", 0, 0.75, 0.125], ["Cu", "8d", 0, 0, 0.5], ["O", "8e", 0, 0.25, 0.1251]], "relaxed_in": "r²SCAN", "starting_structure": "a calculated one from the Materials Project"}, "values": {"electronic_permittivity": 4.75, "refractive_index": 2.18, "principal_refractive_indices": [2.149, 2.193, 2.193], "birefringence": 0.044, "reflectance_below_the_gap": 0.137, "electronic_polarisability_Å3_per_formula_unit": 9.67, "electronic_permittivity_tensor": [[4.81, 0, 0], [0, 4.81, 0], [0, 0, 4.62]], "born_charges_e": [{"site": "Sr", "mean": 2.72, "tensor": [[2.67, 0, 0], [0, 2.67, 0], [0, 0, 2.82]]}, {"site": "Cu", "mean": 0.61, "tensor": [[0.04, 0, 0], [0, 1.06, 0.53], [0, 0.36, 0.73]]}, {"site": "O", "mean": -1.97, "tensor": [[-2.19, 0, 0], [0, -1.58, 0], [0, 0, -2.14]]}]}, "ground_state": {"method": "r²SCAN", "program": "dft", "energy_above_hull_meV_per_atom": 29, "magnetic_order": "none"}, "run_times": {"this_property": ["HSE06 single point (10 atoms, 32 k-points): 13 s on 16 vCPUs (Intel Xeon).", "HSE06 DFPT permittivity and Born charges with their ground state, 2 runs (10 atoms): 2.5 min (32 k-points) and 4.5 min (5×5×5 k-mesh) on 16 vCPUs (AMD EPYC).", "Together these used 1.9 vCPU-hours."]}}